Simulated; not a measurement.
{"formula": "Y4Ru3Zn", "space_group": "P4/mmm", "property": "phonon-limited electrical resistivity", "method": {"name": "Harmonic phonons and their coupling to the electrons by linear response in r²SCAN, without spin–orbit coupling, and then the Boltzmann equation, whose result our own script scales to the converged plasma energy", "program": "dft", "known_error": "In our tests it gave 0.35 to 1.6 times the measured resistivities of 37 compounds, and typically 0.85 times."}, "notes": ["The mesh of phonons stands for a supercell 12 Å wide. The electrons' smearing of 0.4 eV, with which the phonons were calculated, can hide a weak charge-density wave. For the sums over the Fermi surface, the phonons and their coupling were interpolated onto a much denser mesh.", "The resistivity that is given without an axis is the inverse of the conductivity's mean over directions, the mean free path is a mean too, and the plasma energy a root mean square.", "In our tests on 20 superconductors, λ in r²SCAN was typically 1.5 times the value inferred from experiment."], "values": {"resistivity_300K_microohm_cm": 13, "resistivity_by_axis_300K_microohm_cm": {"a": 17, "c": 9.0}, "resistivity_rise_300K_percent_per_K": 0.35, "resistivity_77K_microohm_cm": 2.3, "resistivity_of_8nm_wire_along_best_of_three_axes_300K_microohm_cm": 20, "current_weighted_mean_free_path_300K_nm": 13, "drude_lifetime_300K_fs": 19, "electronic_thermal_conductivity_by_wiedemann_franz_300K_W_per_m_K": 57, "plasma_energy_eV": 4.4, "plasma_energy_by_axis_eV": {"a": 4.0, "c": 5.1}, "root_mean_square_fermi_speed_1e6_m_per_s": 0.54, "states_of_both_spins_at_fermi_level_per_eV_per_atom": 0.52, "electron_phonon_coupling_lambda": 0.23, "transport_electron_phonon_coupling": 0.23, "phonon_energy_below_which_half_of_the_transport_coupling_lies_meV": 14, "phonon_energy_below_which_half_of_the_resistivity_at_77K_lies_meV": 12}, "structure": {"cell": {"a": 4.836, "c": 6.903}, "sites": [["Y", "4i", 0, 0.5, 0.2419], ["Ru", "1a", 0, 0, 0], ["Ru", "1b", 0, 0, 0.5], ["Ru", "1c", 0.5, 0.5, 0], ["Zn", "1d", 0.5, 0.5, 0.5]], "relaxed_in": "r²SCAN", "starting_structure": "a calculated one from the Alexandria database"}, "ground_state": {"method": "r²SCAN", "program": "dft", "energy_above_hull_meV_per_atom": 0, "magnetic_order": "none"}, "notes_on_the_results": {"notes": ["In μΩ cm, the resistivity is 1207 times the transport coupling, λ_tr, over the square of the plasma energy in eV, times 0.97 for how fully 300 K excites the phonons, and times 0.94 for the rest: the current favours the states that scatter least, and the bands change within kT of the Fermi level. The rise with temperature and the value at 77 K are by Ziman's formula, which at 77 K lay 10 to 80% above the full Boltzmann equation in our tests.", "The wire is a square one along c, the best of three directions at right angles, whose walls scatter every electron diffusely. Wires in other directions may differ: in our two tests on cubic metals, they gave up to 7% more in NiAl, and about twice as much in ReO₃.", "The mean free path isn't scaled to the converged plasma energy, and its convergence with the mesh for the Fermi surface wasn't checked. With an eighth of the points on the mesh for the Fermi surface, the resistivity comes out 2% higher, and changes by up to 4% along single directions, and the wire's differs by 2%. The full mesh's density of states is within 3% of the converged one. The phonons' own mesh wasn't refined. At q = (0, 0, 0.5), q = (0.5, 0, 0.5) and q = (0.5, 0.5, 0.5) in the reciprocal axes of the cell that is given, where a distortion would double the primitive cell, the phonons are merely interpolated, so an instability there could be missed."]}, "run_times": {"this_property": ["r²SCAN single point, 2 runs (8 atoms): 8 s (64 k-points) and 18 s (500 k-points) on 4 vCPUs (Intel Xeon).", "r²SCAN relaxation (8 atoms, 256 k-points, 2 steps): 14 s on 4 vCPUs (Intel Xeon).", "r²SCAN DFPT electron–phonon coupling with its ground state, Boltzmann resistivity and Eliashberg equations (8 atoms, 216 k-points, 8-point q-mesh, 4,096-point fine k- and q-mesh): 16 min on 60 vCPUs (Intel Xeon).", "Together these used 16 vCPU-hours."]}}